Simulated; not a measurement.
{"formula": "LaSi10", "space_group": "P6_3/mmc", "property": "plasma frequency and Fermi velocity", "method": {"name": "r²SCAN", "program": "The DFT code and BoltzTraP2 26.3.1", "known_error": "In our tests on 28 metals, its plasma frequencies missed the measured ones by 13% in the median and were mostly too high, most of all in the magnets Fe and FeSn, at 1.7 and 2.6 times the measured."}, "notes": ["BoltzTraP2 interpolated the bands from 800 irreducible k-points. The sums over the Fermi surface are at 300 K, without spin–orbit coupling. The plasma frequency is Drude's, unscreened. All electrons are taken to have one mean free path λ, which isn't calculated. Correlations that make electrons heavier are left out."], "values": {"plasma_frequency_eV": 5.06, "rms_fermi_velocity_1e5_m_per_s": 7.31, "resistivity_times_mean_free_path_1e-16_ohm_m2": 14.9, "lowest_plasma_frequency_eV": 3.89, "highest_plasma_frequency_eV": 6.83, "resistivity_times_mean_free_path_along_best_axis_1e-16_ohm_m2": 8.86, "resistivity_times_mean_free_path_along_worst_axis_1e-16_ohm_m2": 22.6}, "structure": {"cell": {"a": 9.606, "c": 4.737}, "sites": [["La", "2c", "1/3", "2/3", 0.25], ["Si", "2b", 0, 0, 0.25], ["Si", "6h", 0.1427, 0.2854, 0.25], ["Si", "6h", 0.5234, 0.0468, 0.25], ["Si", "6h", 0.8159, 0.6318, 0.25]], "relaxed_in": "r²SCAN", "starting_structure": "a calculated one from the Open Quantum Materials Database"}, "ground_state": {"method": "r²SCAN", "program": "dft", "energy_above_hull_meV_per_atom": 281, "magnetic_order": "none"}, "notes_on_the_results": {"notes": ["The plasma frequency is 3.89 eV in the ab plane and 6.83 along c, with a root mean square of 5.06.", "The resistivity times λ is 22.6 × 10⁻¹⁶ Ω m² in the ab plane and 8.86 along c, with a harmonic mean of 14.9."]}, "run_times": {"this_property": ["r²SCAN single point with band energies, 9 runs (22 atoms, 144 k-points): from 9 s (bands at 64 k-points) to 55 s (bands at 800 k-points) on 16 vCPUs (AMD EPYC), summing to 3.4 min.", "BoltzTraP2, band interpolation and Boltzmann transport, 5 runs (22 atoms, 13 bands): from 5 s (30 irreducible k-points) to 20 s (800 irreducible k-points) on 4 vCPUs (AMD EPYC), summing to 53 s.", "Together these used 57 vCPU-minutes."]}}